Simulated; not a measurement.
{"formula": "Pb3ZrTi2O9", "space_group": "Cm", "property": "dielectric response", "method": {"name": "r²SCAN perturbation theory, at 0 K", "program": "dft", "known_error": "In our tests of r²SCAN on salts of Pb or Bi, without spin–orbit coupling, the static permittivity was typically 17% from the measured one and up to 68% (12 crystals), and no electronic permittivity under 10 was compared with a measurement."}, "notes": ["r²SCAN can greatly overstate the polar distortion of a salt of Pb or Bi, and the frequencies and the static permittivity may then be well off.", "The indices and the reflectance, at normal incidence, hold well below the gap and above the vibrations, and the polarisability is by Clausius and Mossotti's relation. A single permittivity is a mean over directions, and the single index and the reflectance follow from the mean electronic permittivity. The principal indices are listed lowest first, and the birefringence is their spread.", "Tensors have x along a and y in the plane of a and b, and a Born tensor is that of the atom at its site's listed position, with a row for each direction of the field. An element's sites are numbered in the structure's order.", "The listed frequencies are harmonic, at Γ and transverse, with each degenerate set given once. Stability away from Γ wasn't calculated.", "The static permittivity is for a cell that keeps its shape, so it leaves out any part from a piezoelectric strain.", "The remaining notes are on the crystal's structure and ground state.", "The gap in r²SCAN is typically 20 to 30% too narrow, by our tests."], "values": {"static_permittivity": 108, "electronic_permittivity": 5.96, "ionic_permittivity": 102, "refractive_index": 2.44, "principal_refractive_indices": [2.393, 2.465, 2.466], "birefringence": 0.073, "reflectance_below_the_gap": 0.175, "electronic_polarisability_Å3_per_formula_unit": 30.1, "static_permittivity_tensor": [[37.6, 0, -45.8], [0, 130, 0], [-45.8, 0, 156]], "electronic_permittivity_tensor": [[5.75, 0, -0.08], [0, 6.08, 0], [-0.08, 0, 6.06]], "born_charges_e": [{"site": "Pb1", "mean": 3.51, "tensor": [[3.33, 0, -0.3], [0, 3.72, 0], [-0.21, 0, 3.49]]}, {"site": "Pb2", "mean": 3.59, "tensor": [[3.32, 0, -0.11], [0, 3.54, 0], [-0.24, 0, 3.92]]}, {"site": "Pb3", "mean": 3.5, "tensor": [[3.27, 0, -0.27], [0, 3.87, 0], [-0.2, 0, 3.36]]}, {"site": "Zr", "mean": 5.93, "tensor": [[5.56, 0, -0.02], [0, 5.91, 0], [0.04, 0, 6.31]]}, {"site": "Ti1", "mean": 5.52, "tensor": [[5.11, 0, 0.08], [0, 5.82, 0], [0.05, 0, 5.63]]}, {"site": "Ti2", "mean": 5.36, "tensor": [[5.14, 0, -0.28], [0, 5.51, 0], [-0.3, 0, 5.42]]}, {"site": "O1", "mean": -2.99, "tensor": [[-3.37, 0, -0.97], [0, -2.36, 0], [-1.0, 0, -3.23]]}, {"site": "O2", "mean": -2.8, "tensor": [[-3.47, 0, -0.97], [0, -1.97, 0], [-1.03, 0, -2.97]]}, {"site": "O3", "mean": -2.81, "tensor": [[-3.68, 0, -1.18], [0, -2.03, 0], [-1.26, 0, -2.72]]}, {"site": "O4", "mean": -3.15, "tensor": [[-2.74, -0.5, 0.75], [-0.49, -3.56, 0.84], [0.74, 0.9, -3.16]]}, {"site": "O5", "mean": -3.1, "tensor": [[-2.37, 0.39, 0.57], [0.37, -3.75, -0.94], [0.54, -0.95, -3.2]]}, {"site": "O6", "mean": -3.15, "tensor": [[-2.5, -0.43, 0.69], [-0.51, -3.71, 1.04], [0.8, 1.0, -3.24]]}], "infrared_active_frequencies_cm-1": [34, 49, 55, 64, 69, 72, 78, 88, 132, 142, 146, 154, 160, 181, 199, 208, 212, 219, 241, 257, 269, 286, 297, 306, 314, 320, 328, 352, 355, 364, 372, 412, 431, 461, 505, 509, 519, 593, 636, 658, 789, 808], "permittivity_that_each_adds": [35.0, 13.8, 2.67, 1.57, 4.65, 16.0, 0.14, 6.19, 0.15, 0.58, 0.02, 0.13, 1.7, 0.09, 0.67, 6.64, 1.89, 4.24, 1.21, 0.01, 0.01, 0.06, 0.17, 0.06, 0.38, 0.14, 0.24, 0.37, 0.8, 0.07, 0.34, 0.03, 0.03, 0.01, 0.6, 0.35, 0.26, 0.18, 0.02, 0.43, 0.0, 0.01], "other_optical_frequencies_cm-1": [], "highest_polar_longitudinal_frequency_cm-1": 821}, "structure": {"cell": {"a": 10.277, "b": 5.603, "c": 7.035, "beta": 85.87}, "sites": [["Pb", "2a", 0, 0, 0], ["Pb", "2a", 0.3346, 0, 0.3257], ["Pb", "2a", 0.6577, 0, 0.6918], ["Zr", "2a", 0.976, 0, 0.4957], ["Ti", "2a", 0.3055, 0, 0.8242], ["Ti", "2a", 0.6511, 0, 0.1651], ["O", "2a", 0.1192, 0, 0.6615], ["O", "2a", 0.4409, 0, -0.0332], ["O", "2a", 0.7878, 0, 0.3039], ["O", "4b", 0.0345, 0.2623, 0.297], ["O", "4b", 0.1962, 0.2527, -0.0254], ["O", "4b", 0.358, 0.2449, 0.6414]], "relaxed_in": "r²SCAN", "starting_structure": "a calculated one from the Materials Project"}, "ground_state": {"method": "r²SCAN", "program": "dft", "energy_above_hull_meV_per_atom": 20, "magnetic_order": "none"}, "notes_on_the_results": {"notes": ["Of the 102 that the ions add to the mean permittivity, 35.0 comes from the vibration at 34 cm⁻¹ (kinetic energy 81% Pb and 13% O), 16.0 from that at 72 cm⁻¹ (49% Pb and 37% O) and 13.8 from that at 49 cm⁻¹ (82% Pb and 13% O). The polar vibrations' mean frequency, weighted by what each adds and taken over inverse squares, is 49 cm⁻¹.", "The lowest optical vibration's kinetic energy is 81% Pb and 13% O, and the highest one's 91% O."]}, "run_times": {"this_property": ["r²SCAN DFPT Γ-point phonons, permittivity and Born charges with their ground state (15 atoms, 48 k-points, further k-points of its own for the field's response): 40 s on 16 vCPUs (AMD EPYC).", "r²SCAN DFPT Γ-point phonons with their ground state (15 atoms, 240 k-points): 98 s on 16 vCPUs (AMD EPYC).", "Together these used 37 vCPU-minutes."]}}